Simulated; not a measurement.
{"film": "amorphous In₂O₃", "defect": "an oxygen vacancy", "method": "Plane-wave PAW DFT in VASP 6.6.1, with the potentials In_d, Ga_d_GW, Zn, O and H, at 450 eV, in a periodic amorphous cell of about 72 metal atoms, made self-consistent at the one k-point (¼, ¼, ¼). Each run begins with a rough one in PBEsol, which in a charged cell gives a BRMIX warning, as it starts from neutral atoms. Every run is a single point at a structure that r²SCAN relaxed in our DFT code, in a cell that a learned potential had quenched. A defect's structure is a minimum from a search about one site. It needn't be the lowest there, nor its charge the stable one. The cell has one defect for about 100 O, and a uniform background cancels any charge. Its O are matched to the perfect film's by the least movement, which also names any vacant site, and a distance from the defect is from the nearest of that site and its H. r²SCAN and LAK are meta-GGAs, and HSE06 is a screened hybrid. A shift is a core electron's binding energy, as XPS sees it, less its element's mean in the perfect cell. An initial-state shift has no hole, and is that of the depth of r²SCAN's 1s level, for the metals too. A shift with the hole comes from the cost in total energy of taking an electron from one atom's O 1s, In 3d, Ga 2p or Zn 2p shell and out of the cell, while the valence electrons relax, without spin, and the atoms and the other core electrons are held. That cost less the 1s level's depth is set against its mean over eight O, or two atoms of that metal, drawn at random from the perfect cell, and the difference is added to the initial-state shift. A defect's cell is aligned with the perfect one on the levels of the half of the atoms that lie furthest from the defect. The atoms described are any hydroxyl's O, the nearest metal to any H on metal and, where electrons are trapped, the nearby metal or pair of metals whose spheres gain most s electrons in r²SCAN. Beside an H, those must also match the metals that hold the electrons in our DFT code. If that leaves no O or no metal, the most changed one is added, which is that within 4 Å whose 1s level the defect moves most, up or down. In, Ga and Zn count as bonded to O within 2.65, 2.35 and 2.5 Å, and to H within 2.45, 2.2 and 2.25, and H to O within 1.3.", "film's_making": "The film is modelled by 7 cubic, periodic and stoichiometric cells of 180 atoms, with no surface and no hydrogen of their own. A learned potential cooled each from a melt, at 30 K/ps from 1,900 to 700 K, at no pressure. Most compositions were cooled more slowly, but those like this one then tend to crystallise. 5 more of this film's cells were dropped for beginning to crystallise. r²SCAN relaxed the cells to zero pressure, though a cube keeps a shear stress of about 1 GPa, and aged them: it put a vacancy (neutral, and +2) or a proton at each O, or a hydride beside each metal atom, relaxed, undid that and relaxed again, and kept any form that was over 0.04 eV lower with no O–O or metal–metal bond. A wider search can still find lower ones. A sputtered or ALD film isn't made so, and its structure may differ.", "known_errors": "An initial-state shift can have the wrong sign beside a defect: in our first 450 or so defects, r²SCAN's hole added 0.4 to 1.0 eV at a hydroxyl, and took 0.3 to 1.0 eV from a metal with trapped electrons, 0.2 ± 0.1 from a hydride's metal and 0.1 ± 0.2 from an O beside a vacancy. Beside a charged defect that was alone, with no free carriers, the shifts would be roughly 0.2 eV higher for each positive charge and lower for each negative one, which can be 100% of them, and that isn't added. The few drawn atoms leave the zero of the shifts with a hole unsure by about 0.04 eV, or 8% of a shift of 0.5 eV. In five defects' cells, a cutoff of 600 eV or four k-points moved r²SCAN's shifts by at most 0.01 eV, or 2% of their mean size. Between gases, such shifts were within about 5% of those of PySCF with all electrons, though each metal had only two or three gases. No larger cell was tried, and no second code has repeated a film.", "lab_check": "Against hydroxyls' measured O 1s shifts in eight crystalline hydroxides and oxyhydroxides, r²SCAN's were 14% (0.16 eV) off on average, mostly too small, which passes our bar of 25%. LAK's and HSE06's were 12% off. In amorphous InGaZnO₄, ZnGa₂O₄ and ZnAl₂O₄, seven separations of O 1s from a metal's line, less the same in that metal's own oxide, were 92% (0.23 eV) off in r²SCAN, which misses that bar, though the sources themselves scatter by 0.1 to 0.3 eV. The shifts of metal–metal bonds in GaSe and InSe had the right sign and were 33% too small, but are too few for a test. No shift at a vacancy or a hydride was checked.", "series": "XPS shifts: oxygen vacancies in amorphous In₂O₃", "cell": {"name": "cell 2, site 78", "atoms_with_no_defect": "In72 O108", "side_Å": 13.55, "film's_density_g/cm³": 6.77}, "charge": "+2", "metals_about_the_vacant_site_in_the_perfect_film": "In3", "atoms_within_4_Å_of_the_defect_or_described_below,_by_their_numbers_in_this_cell,_xyz_in_Å": "the vacant site: 0.00 0.00 0.00; O 130: 1.85 -0.96 -0.27; In 23: 0.99 -1.24 1.54; In 69: -1.51 -1.43 -1.12; In 28: -0.26 1.98 -1.68; O 167: -0.29 -2.67 0.38; O 116: -1.58 0.38 -2.26; O 102: -2.72 -0.79 0.42; O 170: -1.58 2.58 -0.22; O 166: 1.51 2.64 -0.84; O 105: 1.97 0.52 2.42; O 75: -0.49 -0.87 3.01; In 64: 2.17 2.08 1.04; O 147: -0.03 -2.22 -2.42; O 93: 0.87 0.86 -3.14; O 178: 0.13 2.57 2.36; In 68: 1.62 -2.96 -1.23; In 38: -2.45 -1.11 2.46; In 37: -1.97 2.66 1.82; In 35: 3.58 -0.33 -1.24", "atoms": [{"line": "O 1s of atom 167", "is": "the most changed O within 4 Å", "neighbours_(and_how_many_O_each_metal_has)": "In at 2.13 Å (5 O), In at 2.24 Å (5 O), In at 2.29 Å (5 O), In at 2.52 Å (6 O)", "from_the_defect_Å": 2.71, "in_the_perfect_film": "In at 2.08 Å (5 O), In at 2.28 Å (6 O), In at 2.32 Å (6 O), In at 2.52 Å (6 O)", "moved_from_there_Å": 0.17, "initial-state_shift_in_r²SCAN_eV": 0.46, "of_which_the_change_from_the_perfect_film_eV": 0.41, "shift_with_the_hole_eV": {"r²SCAN": 0.22, "LAK": 0.25, "HSE06": 0.23}}, {"line": "In 3d of atom 23", "is": "the most changed metal within 4 Å", "neighbours": "O at 2.02, 2.08, 2.12, 2.20 and 2.24 Å; nearest metal In at 3.22 Å", "from_the_defect_Å": 2.21, "in_the_perfect_film": "O at 2.08, 2.10, 2.17, 2.20, 2.23 and 2.28 Å; nearest metal In at 3.31 Å", "moved_from_there_Å": 0.15, "initial-state_shift_in_r²SCAN_eV": 0.21, "of_which_the_change_from_the_perfect_film_eV": 0.63, "shift_with_the_hole_eV": {"r²SCAN": 0.17, "LAK": 0.18, "HSE06": 0.2}}], "other_atoms_within_4_Å": {"columns": "the atom (and its neighbours), its distance from the defect in Å, its initial-state shift in r²SCAN, and the change in that from the perfect film, in eV", "rows": ["O 130 (In3) 2.10 0.14 0.38", "In 69 (5 O, was 6 O) 2.36 0.10 0.45", "In 28 (5 O) 2.61 0.10 0.44", "O 116 (In3, was In4) 2.79 0.07 -0.01", "O 102 (In3) 2.87 -0.12 0.02", "O 170 (In3) 3.03 -0.27 -0.16", "O 166 (In3) 3.15 0.04 0.00", "O 105 (In4) 3.17 0.26 0.03", "O 75 (In4) 3.17 0.72 0.20", "In 64 (5 O) 3.18 0.33 0.05", "O 147 (In4) 3.28 0.28 0.13", "O 93 (In4) 3.37 0.03 -0.04", "O 178 (In4) 3.49 0.12 0.07", "In 68 (6 O) 3.60 0.00 0.12", "In 38 (5 O) 3.64 -0.05 -0.12", "In 37 (5 O) 3.77 -0.10 -0.13", "In 35 (5 O) 3.81 0.03 0.03"]}, "initial-state_shifts_in_r²SCAN_of_the_cell's_107_O": {"mean_change_from_the_perfect_film_of_the_11_within_4_Å_eV": 0.09, "greatest_eV": {"here": 1.07, "at_the_same_sites_in_the_perfect_film": 0.89}, "number_over_+0.8_eV": {"here": 2, "at_the_same_sites_in_the_perfect_film": 2}}, "rough_addition_to_the_shifts_beside_the_defect_if_it_were_alone,_with_no_background_or_free_carriers,_as_a_point_charge_in_the_film's_calculated_static_permittivity_eV": 0.31, "mean_seconds_for_one_hole_on_16_vCPUs,_with_the_last_two_starting_from_r²SCAN's_orbitals": {"the start in PBEsol": 268, "r²SCAN": 410, "LAK": 593, "HSE06": 2108}, "run_times": ["r²SCAN ground state, with core levels and field gradients, in VASP, 2 runs (179 to 180 atoms): 587 to 640 s each on 16 vCPUs (AMD EPYC).", "single points with a core hole in r²SCAN, then LAK, then HSE06, in VASP, 2 runs (179 atoms): 3,254 to 3,511 s each on 16 vCPUs (Intel Xeon).", "LAK ground state, with core levels and field gradients, in VASP (179 atoms): 957 s on 16 vCPUs (Intel Xeon).", "HSE06 ground state, with core levels and field gradients, in VASP (179 atoms): 2,530 s on 16 vCPUs (Intel Xeon)."]}